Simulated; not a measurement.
{"formula": "Ba3Bi2TeO9", "space_group": "P-3c1", "property": "relaxed structure and ground state", "method": {"name": "MS2", "program": "VASP 6.6.1", "in_general": "The crystal is relaxed with density functional theory in VASP, a plane-wave PAW code, using MS2, a meta-GGA functional, with spin. DFT starts from a learned potential's guess (PET-MAD or PET-OMat) where that lies near the starting structure, and from the starting structure too where the guess goes far. A few collinear magnetic orders are tried wherever a moment survives, and the relaxation keeps the starting symmetry unless such an order lowers it. All this is at 0 K, for perfectly ordered crystals, without zero-point energy, spin–orbit coupling, a Hubbard U or long-range dispersion forces. VASP gives the energies, forces and stresses, and our own optimiser moves the atoms and the cell, with the stress corrected for the finite cutoff. In our tests, runs on one structure settled in states up to 0.17 eV per atom apart, and volumes were up to 8% too small.", "caveats": ["Spin–orbit coupling, which is left out, may narrow this gap. In our tests on 266 insulators with bismuth, pooled over methods from PBE and r²SCAN to hybrids and G₀W₀, it took 0.45 eV off the gap in the median, and up to 1.7."]}, "structure": {"cell": {"a": 6.199, "c": 14.793}, "sites": [["Ba", "2a", 0, 0, 0.25], ["Ba", "4d", "1/3", "2/3", 0.0815], ["Bi", "4d", "1/3", "2/3", 0.3328], ["Te", "2b", 0, 0, 0], ["O", "6f", 0.443, 0, 0.25], ["O", "12g", 0.0753, 0.2869, 0.9245]], "relaxed_in": "MS2", "starting_structure": "a measured one from the Crystallography Open Database", "before_relaxation": {"space_group": "P-3c1", "cell": {"a": 6.183, "c": 14.864}, "sites": [["Ba", "2a", 0, 0, 0.25], ["Ba", "4d", "1/3", "2/3", 0.081], ["Bi", "4d", "1/3", "2/3", 0.3314], ["Te", "2b", 0, 0, 0], ["O", "6f", 0.4543, 0, 0.25], ["O", "12g", 0.0866, 0.2882, 0.926]]}}, "values": {"volume_Å3_per_atom": 16.41, "density_g_per_cm3": 7.43, "formation_energy_eV_per_atom": -2.018, "band_gap_eV": 2.27, "least_direct_gap_eV": 2.42, "magnetic_order": "none"}, "measured": ["Measured at an unlisted temperature: a = 6.183 Å and c = 14.864 Å (Park and Woodward, International Journal of Inorganic Materials 2, 153, 2000; COD 1521722). The relaxed volume is the same. In the measured cell, the relaxed fractional coordinates put every atom within 0.07 Å of its measured place."], "notes_on_the_results": {"notes": ["Relaxed Ba₃Bi₂TeO₉: space group P-3c1, 30 atoms in the primitive cell, 16.41 Å³ per atom, 7.43 g/cm³", "Neighbours: Ba1 has 12 O (3 at 2.75, 6 at 3.04 and 3 at 3.45 Å) [distorted BaO₁₂ cuboctahedron]. Ba2 has 9 O (3 at 2.69, 3 at 3.09 and 3 at 3.12 Å) [3 more O at 3.53 Å]. Bi has 6 O (3 at 2.20 and 3 at 2.49 Å). Te has 6 O at 1.95 Å [TeO₆ octahedron]. O1 has 2 Bi at 2.20 Å (161° apart) and 4 Ba (1 at 2.75, 2 at 3.09 and 1 at 3.45 Å). O2 has 1 Te at 1.95 Å, 1 Bi at 2.49 Å and 3 Ba (1 at 2.69, 1 at 3.04 and 1 at 3.12 Å). The shortest Ba–Bi distance is 3.68 Å and Ba–Te 3.70 Å.", "Formation energy: −2.018 eV per atom, from bcc Ba (space group Im-3m), rhombohedral Bi (space group R-3m), trigonal Te (space group P3_121) and O₂ molecules.", "Magnetism: no moments survive from a start with parallel spins.", "Band gap (MS2): 2.27 eV, indirect, from a point near k = (0.01, 0.25, 0.11) to Γ. The least direct gap is 2.42 eV, at a point near k = (0.01, 0.29, 0.26). Spin–orbit coupling, which is left out, may narrow this gap. In our tests on 266 insulators with bismuth, pooled over methods from PBE and r²SCAN to hybrids and G₀W₀, it took 0.45 eV off the gap in the median, and up to 1.7. Here k is in the reciprocal axes of the conventional cell."]}, "run_times": {"this_calculation": ["VASP, MS2 single point (30 atoms, 9 k-points, spin-polarised, light settings): 8.4 min on 4 vCPUs (Intel Xeon).", "VASP, MS2 single point (30 atoms, 50 k-points): 4.2 min on 16 vCPUs (AMD EPYC).", "The learned potential PET-OMat, finite-difference Hessian to precondition DFT's relaxation (30 atoms): 19 s on 4 vCPUs (AMD EPYC).", "VASP, MS2 relaxation (30 atoms, 9 k-points, 3 steps): 4.4 min on 16 vCPUs (AMD EPYC).", "VASP, MS2 single point with band energies (30 atoms, 36 k-points, bands at 110 k-points): 36 min on 16 vCPUs (AMD EPYC).", "Together these used 12 vCPU-hours."]}}